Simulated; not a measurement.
{"formula": "Ag2Te2O5", "space_group": "Ima2", "property": "spin–orbit splittings at the band edges", "method": {"name": "r²SCAN with spin–orbit coupling", "program": "dft", "known_error": "In our tests on 11 semiconductors with no atom heavier than tellurium, r²SCAN's split-off energies were typically 5% under the measured ones (in Carrier and Wei, arXiv:cond-mat/0403409), while its gaps are usually too narrow, and its spin splittings have had only one test against measurement (Sakano et al., arXiv:1205.3005)."}, "notes": ["The bands, and so the gap, were made self-consistent with spin–orbit coupling, with no atom moved.", "Coordinates of k are in the reciprocal axes of the conventional cell.", "The remaining notes are on the crystal's structure and ground state.", "r²SCAN+rVV10 puts Cu's and Ag's filled d levels too high, so such a compound's gap is typically 0.8 to 1.5 eV too narrow, and can close."], "caution": "The crystal's structure or ground state is in some doubt; see the notes after the results.", "values": {"r²SCAN_gap_without_the_coupling_eV": 2.2, "r²SCAN_gap_with_the_coupling_eV": 2.17, "valence_top_at": "near k = (0, 0.33, 0)", "conduction_bottom_at": "near k = (1, 0.02, 0.08)", "valence_spin_splitting_meV": 6, "conduction_spin_splitting_meV": 7}, "structure": {"cell": {"a": 12.891, "b": 6.433, "c": 6.397}, "sites": [["Ag", "8c", 0.133, 0.0302, 0], ["Te", "4a", 0, 0, 0.423], ["Te", "4b", 0.25, 0.5212, 0.0549], ["O", "4b", 0.25, 0.1714, 0.3412], ["O", "8c", 0.0674, 0.1677, 0.6191], ["O", "8c", 0.1407, 0.6921, 0.9316]], "relaxed_in": "r²SCAN+rVV10", "starting_structure": "a calculated one from the Alexandria database"}, "ground_state": {"method": "r²SCAN+rVV10", "program": "dft", "energy_above_hull_meV_per_atom": 70, "magnetic_order": "none"}, "notes_on_the_results": {"notes": ["Without the coupling, neither edge is a threefold level that lies clear of the other bands, so no split-off energy is given.", "Spins at the valence edge: the band's two branches lie 5.6 meV apart. The edge is a valley away from the k-points at which time reversal makes them meet, so it has no linear coefficient. Of such points the band comes nearest to the edge at the zone-boundary point k = (0.5, 0.5, 0), 123 meV lower, near which its branches part by 2αk, with α of 0.17 eV Å roughly along [1 3 0] and next to nothing across it.", "Spins at the conduction edge: the band's two branches lie 7.5 meV apart. The edge lies 0.084 Å⁻¹ from the zone-boundary point k = (1, 0, 0), where time reversal makes them meet, and 6.0 meV lower than the band there. Near that point they part by 2αk, with α of 0.21 eV Å along [0 1 0], 0.14 along [1 0 0], and next to nothing at right angles to both. But the edge lies in a direction in which they part far less, so it has been moved by something else, and no linear coefficient describes it.", "The remaining notes are on the crystal's structure and ground state.", "The crystal's relaxation moved far from the starting structure."]}, "run_times": {"this_property": ["r²SCAN single point, 2 runs (18 atoms): 9 s (32 k-points) and 20 s (128 k-points) on 4 vCPUs (AMD EPYC).", "r²SCAN single point with band energies (18 atoms, 32 k-points, bands at 61 k-points): 13 s on 16 vCPUs (AMD EPYC).", "r²SCAN single point with band energies, 2 runs (18 atoms, 32 k-points): 16 s (bands at 10 k-points) and 21 s (bands at 24 k-points) on 4 vCPUs (AMD EPYC).", "r²SCAN+SOC single point with band energies (18 atoms, 32 k-points, with a search for the band edges over many further k-points): 57 s on 16 vCPUs (AMD EPYC).", "Together these used 23 vCPU-minutes."]}}